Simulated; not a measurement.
{"formula": "Bi3(TeO6)(BO3)", "space_group": "P6_3", "property": "Seebeck coefficient against doping and temperature", "of": {"carriers": "electrons"}, "method": {"name": "Boltzmann equation at a constant relaxation time, on HSE06's bands with spin–orbit coupling, as our own script fitted them to its levels and r²SCAN's", "program": "The DFT code and BoltzTraP2 26.3.1", "known_error": "In our only tests with gaps over 1 eV in r²SCAN, on three oxides and TiCoSb, whose gaps reach 2.2 eV, it fell short of all 14 measured coefficients, typically by a third."}, "notes": ["BoltzTraP2 interpolated the bands from 119 k-points that symmetry leaves distinct, and misses further points near the edges by about 3 meV.", "Each mass is that of one parabolic band with as many electrons and the same conductivity or Seebeck coefficient.", "The values without an axis are for grains of all orientations side by side.", "While one sign of carrier conducts, the coefficient depends on how the relaxation time changes with energy, and not on its length. The second set of values has scattering in proportion to the density of states, which in doped crystals missed measurements by more, nearly always falling short, and sometimes had the wrong sign.", "The highest power factor is sought among the dopings of 10¹⁷ to 10²¹ per cm³ that give the coefficient the carriers' own sign, and leave the Fermi level within 0.5 eV of the gap.", "Doping only moves the Fermi level in the static crystal's bands, which is crude at 10²¹ per cm³. Phonon drag and polarons are left out, and whether the crystal can be so doped or so heated isn't calculated.", "The remaining notes are on the crystal's structure and ground state.", "With spin–orbit coupling a gap in r²SCAN is usually too narrow, so it needn't be nearer the real one than the gap without."], "structure": {"cell": {"a": 8.798, "c": 5.87}, "sites": [["Bi", "6c", 0.0491, 0.3466, 0], ["B", "2a", 0, 0, 0.1851], ["Te", "2b", "1/3", "2/3", 0.5275], ["O", "6c", 0.079, 0.1799, 0.6798], ["O", "6c", 0.1249, 0.5842, 0.7161], ["O", "6c", 0.2141, 0.7538, 0.3395]], "relaxed_in": "r²SCAN", "starting_structure": "a measured one from the Crystallography Open Database"}, "values": {"net_doping_per_cm3": [1e+18, 1e+19, 1e+20, 1e+21], "seebeck_coefficient_microvolt_per_K": {"300 K": [-505, -309, -133, -25], "600 K": [-593, -395, -204, -49], "900 K": [-640, -442, -247, -72]}, "seebeck_coefficient_with_scattering_by_density_of_states_microvolt_per_K": {"300 K": [-448, -255, -91, 10], "600 K": [-536, -339, -151, 4], "900 K": [-584, -386, -192, -16]}, "seebeck_coefficient_by_axis_microvolt_per_K": {"a": {"300 K": [-505, -309, -133, -33], "600 K": [-596, -398, -208, -57], "900 K": [-645, -447, -252, -76]}, "c": {"300 K": [-506, -310, -133, -4], "600 K": [-588, -390, -197, -31], "900 K": [-630, -432, -236, -62]}}, "conductivity_over_relaxation_time_1e18_per_ohm_m_s": {"300 K": [0.038, 0.38, 3.7, 24], "600 K": [0.034, 0.34, 3.3, 21], "900 K": [0.029, 0.29, 2.7, 18]}, "conductivity_over_relaxation_time_by_axis_1e18_per_ohm_m_s": {"a": {"300 K": [0.036, 0.36, 3.5, 25], "600 K": [0.033, 0.33, 3.2, 22], "900 K": [0.028, 0.28, 2.7, 19]}, "c": {"300 K": [0.041, 0.41, 4.0, 20], "600 K": [0.037, 0.37, 3.5, 19], "900 K": [0.03, 0.29, 2.8, 16]}}, "fermi_level_above_the_conduction_band_bottom_eV": {"300 K": [-0.09, -0.02, 0.06, 0.27], "600 K": [-0.23, -0.11, 0.03, 0.26], "900 K": [-0.4, -0.22, -0.03, 0.23]}, "conductivity_mass_in_electron_masses": {"300 K": [0.75, 0.75, 0.77, 1.2], "600 K": [0.82, 0.83, 0.86, 1.3], "900 K": [0.98, 0.99, 1.0, 1.6]}, "seebeck_mass_in_electron_masses": {"300 K": [1.1, 1.1, 1.1, 0.83], "600 K": [1.1, 1.1, 1.1, 0.83], "900 K": [1.0, 1.0, 1.0, 0.83]}, "highest_power_factor_over_relaxation_time_1e10_W_per_m_K2_s": {"300 K": 6.5, "600 K": 14, "900 K": 19}, "doping_at_that_power_factor_per_cm3": {"300 K": 9e+19, "600 K": 2e+20, "900 K": 2e+20}, "seebeck_coefficient_at_that_power_factor_microvolt_per_K": {"300 K": -138, "600 K": -163, "900 K": -176}, "gap_of_these_bands_eV": 3.57}, "ground_state": {"method": "r²SCAN", "program": "dft", "energy_above_hull_meV_per_atom": 0, "magnetic_order": "none"}, "notes_on_the_results": {"notes": ["The bands are r²SCAN's, corrected by a fit to HSE06's own levels at 34 k-points. Near the edges the fit misses a point that is left out of it by about 4 meV, on average.", "The bands have a gap of 3.57 eV, against a gap of 2.89 eV in r²SCAN with spin–orbit coupling.", "Within 0.3 eV of their bottom, the conduction bands have minima at Γ (one valley) and at a point near k = (0, 0, 0.43) (2 valleys, in one spin–orbit branch, 0.01 eV higher). Here k is in the reciprocal axes of the conventional cell. Valleys with a barrier of under 15 meV between them count as one. Where the coupling parts the spins, a valley that is named for a point may lie beside it.", "The remaining notes are on the crystal's structure and ground state.", "Without spin–orbit coupling, a wide gap in r²SCAN of an oxide of Bi is typically within about 10% of the measured edge of absorption."]}, "run_times": {"this_property": ["r²SCAN+SOC single point with band energies, 7 runs (28 atoms, 36 k-points): from 44 s (bands at 4 k-points) to 3.4 min (bands at 46 k-points) on 16 vCPUs (Intel Xeon), summing to 11 min.", "Gaussian-process model of a hybrid's correction to the bands, 3 runs: 1 to 3 s each on 4 vCPUs (AMD EPYC), summing to 5 s.", "HSE06+SOC single point with band energies, 5 runs (28 atoms, 12 k-points, bands at 6 k-points, light settings): 5.3 to 9.9 min each on 32 vCPUs (Intel Xeon), summing to 35 min.", "BoltzTraP2, band interpolation and Boltzmann transport (28 atoms, 22 bands, 119 irreducible k-points): 8 s on 4 vCPUs (AMD EPYC).", "BoltzTraP2, band interpolation and search for valleys (28 atoms, 22 bands, 119 irreducible k-points): 3 s on 4 vCPUs (AMD EPYC).", "Together these used 22 vCPU-hours."]}}